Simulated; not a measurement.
{"material": "amorphous Y₀.₆Ga₀.₄O₀.₉₁N₀.₃₉ on 4H-SiC", "family": "amorphous insulators on GaN and silicon carbide", "design": {"channel": "4H-SiC", "host": "Y", "guest": "Ga", "share": 0.4, "nitrogen": 0.3}, "what": "one periodic stack of amorphous Y₀.₆Ga₀.₄O₀.₉₁N₀.₃₉ and 4H-SiC(0001), with two interfaces", "formula": "Ga18Y27C120H24N21O48Si120", "method": "Quenched from the melt with the learned potential PET-MAD, and partly relaxed in r²SCAN with the channel's inner planes held. The barriers use this stack's line-up, HSE06 edges for the channel, and dielectric-dependent PBE0 edges for the vibrating glass. The channel is two mirrored halves, whose backs are capped with hydrogen and face each other across a gap.", "check_against_measurements": {"summary": "Barriers for holes were compared with 18 photoemission values from three groups, mostly of simple oxides on GaN. A change of insulator within one group's values was 0.63 eV off, against 1.03 eV for predicting no change, but among the metal oxides alone it was hardly better than predicting no change. Barriers for electrons failed the same check (1.6 eV off, no better than no change), and oxynitrides, the interface's own dipole and the other properties are unchecked.", "properties": {"barrier for holes": {"bar": "missed, with an error in a change of 0.63 eV, where 0.5 was allowed and predicting no change gives 1.03", "least_change_taken_as_resolved": "0.65 eV"}}, "failed": {"barrier for electrons": "an error in a change of 1.63 eV, against a bar of 0.50 and 1.60 for predicting no change"}}, "known_limit": "Against 12 measured cases on GaN and SiC, ten of this method's conduction edges were within about 0.8 eV, as often high as low. MgO's was about 3 eV too low, and that of an oxide of Al and Ti 1.5 eV too high. So a change in the barrier for electrons between insulators was no better than predicting none.", "caveats": ["By our own rule, a cell is partly crystallised if its cations' strongest Bragg peak is over half a perfect crystal's. Glassy ones have 0.15 to 0.4 of it, and some lie between.", "The hybrid's gaps of these glasses can miss those of real films by about 2 eV either way. Silica's is 9.9 eV against a measured 8.9 (Afanas'ev and Stesmans, 2000), and MgO's barriers on GaN are 2.3 eV for holes and 0.1 for electrons, against a measured 1.2 and 2.8 (Supardan and colleagues, 2019)."], "quench_ps": 14.1, "partly_crystallised": false, "strongest_bragg_peak_of_the_cations": 0.369, "barriers_ev": {"electrons": -0.286, "holes": 0.958}, "r2scan_gap_at_one_k_point_ev": 0.043, "largest_force_left_ev_angstrom": 0.212, "structure_from_learned_potential": {"lattice_angstrom": [[9.228, 5.328, 0.0], [-9.228, 5.328, 0.0], [0.0, 0.0, 46.158]], "sites_fractional": [["Si", 0.9992, 0.5003, 0.5924], ["Si", 0.168, 0.8351, 0.5924], ["Si", 0.9975, 0.0033, 0.5968], ["Si", 0.1696, 0.3373, 0.5953], ["Si", 0.3355, 0.6693, 0.5927], ["Si", 0.3303, 0.1657, 0.5938], ["Si", 0.5018, 0.5022, 0.5963], ["Si", 0.6657, 0.8375, 0.5943], ["Si", 0.4977, 0.0026, 0.5941], ["Si", 0.6717, 0.3392, 0.5936], ["Si", 0.8382, 0.6709, 0.595], ["Si", 0.8348, 0.1715, 0.5971], ["C", 0.1673, 0.6676, 0.5793], ["C", 0.3333, 0.0021, 0.5793], ["C", 0.1653, 0.1678, 0.5807], ["C", 0.3364, 0.502, 0.5803], ["C", 0.5003, 0.8371, 0.5797], ["C", 0.5008, 0.3347, 0.5812], ["C", 0.6683, 0.6694, 0.5812], ["C", 0.833, 0.0044, 0.5814], ["C", 0.6687, 0.1698, 0.5811], ["C", 0.8346, 0.504, 0.5793], ["C", 0.0013, 0.8382, 0.5806], ["C", 0.0001, 0.3333, 0.5804], ["Si", 0.1666, 0.6665, 0.5389], ["Si", 0.3334, 0.0006, 0.539], ["Si", 0.1659, 0.1666, 0.54], ["Si", 0.334, 0.4999, 0.5397], ["Si", 0.5002, 0.834, 0.5392], ["Si", 0.5, 0.3338, 0.5399], ["Si", 0.6667, 0.667, 0.5401], ["Si", 0.8336, 0.0014, 0.5402], ["Si", 0.6677, 0.1671, 0.5399], ["Si", 0.8333, 0.5007, 0.5391], ["Si", 0.9998, 0.8347, 0.5398], ["Si", 0.9996, 0.3323, 0.5398], ["C", 0.1667, 0.5, 0.5256], ["C", 0.3333, 0.8333, 0.5256], ["C", 0.1667, 1.0, 0.5256], ["C", 0.3333, 0.3333, 0.5256], ["C", 0.5, 0.6667, 0.5256], ["C", 0.5, 0.1667, 0.5256], ["C", 0.6667, 0.5, 0.5256], ["C", 0.8333, 0.8333, 0.5256], ["C", 0.6667, 1.0, 0.5256], ["C", 0.8333, 0.3333, 0.5256], ["C", 0.0, 0.6667, 0.5256], ["C", 0.0, 0.1667, 0.5256], ["Si", 0.1667, 0.5, 0.4846], ["Si", 0.3333, 0.8333, 0.4846], ["Si", 0.1667, 1.0, 0.4846], ["Si", 0.3333, 0.3333, 0.4846], ["Si", 0.5, 0.6667, 0.4846], ["Si", 0.5, 0.1667, 0.4846], ["Si", 0.6667, 0.5, 0.4846], ["Si", 0.8333, 0.8333, 0.4846], ["Si", 0.6667, 1.0, 0.4846], ["Si", 0.8333, 0.3333, 0.4846], ["Si", 0.0, 0.6667, 0.4846], ["Si", 0.0, 0.1667, 0.4846], ["C", 0.1667, 0.6667, 0.4709], ["C", 0.3333, 0.0, 0.4709], ["C", 0.1667, 0.1667, 0.4709], ["C", 0.3333, 0.5, 0.4709], ["C", 0.5, 0.8333, 0.4709], ["C", 0.5, 0.3333, 0.4709], ["C", 0.6667, 0.6667, 0.4709], ["C", 0.8333, 0.0, 0.4709], ["C", 0.6667, 0.1667, 0.4709], ["C", 0.8333, 0.5, 0.4709], ["C", 0.0, 0.8333, 0.4709], ["C", 0.0, 0.3333, 0.4709], ["Si", 0.1667, 0.6667, 0.43], ["Si", 0.3333, 0.0, 0.43], ["Si", 0.1667, 0.1667, 0.43], ["Si", 0.3333, 0.5, 0.43], ["Si", 0.5, 0.8333, 0.43], ["Si", 0.5, 0.3333, 0.43], ["Si", 0.6667, 0.6667, 0.43], ["Si", 0.8333, 0.0, 0.43], ["Si", 0.6667, 0.1667, 0.43], ["Si", 0.8333, 0.5, 0.43], ["Si", 0.0, 0.8333, 0.43], ["Si", 0.0, 0.3333, 0.43], ["C", 1.0, 0.5, 0.4165], ["C", 0.1667, 0.8333, 0.4165], ["C", 0.0, 0.0, 0.4165], ["C", 0.1667, 0.3333, 0.4165], ["C", 0.3333, 0.6667, 0.4165], ["C", 0.3333, 0.1667, 0.4165], ["C", 0.5, 0.5, 0.4165], ["C", 0.6667, 0.8333, 0.4165], ["C", 0.5, 1.0, 0.4165], ["C", 0.6667, 0.3333, 0.4165], ["C", 0.8333, 0.6667, 0.4165], ["C", 0.8333, 0.1667, 0.4165], ["Si", 1.0, 0.5, 0.3755], ["Si", 0.1667, 0.8333, 0.3755], ["Si", 0.0, 0.0, 0.3755], ["Si", 0.1667, 0.3333, 0.3755], ["Si", 0.3333, 0.6667, 0.3755], ["Si", 0.3333, 0.1667, 0.3755], ["Si", 0.5, 0.5, 0.3755], ["Si", 0.6667, 0.8333, 0.3755], ["Si", 0.5, 1.0, 0.3755], ["Si", 0.6667, 0.3333, 0.3755], ["Si", 0.8333, 0.6667, 0.3755], ["Si", 0.8333, 0.1667, 0.3755], ["C", 0.1667, 0.6667, 0.3618], ["C", 0.3333, 0.0, 0.3618], ["C", 0.1667, 0.1667, 0.3618], ["C", 0.3333, 0.5, 0.3618], ["C", 0.5, 0.8333, 0.3618], ["C", 0.5, 0.3333, 0.3618], ["C", 0.6667, 0.6667, 0.3618], ["C", 0.8333, 0.0, 0.3618], ["C", 0.6667, 0.1667, 0.3618], ["C", 0.8333, 0.5, 0.3618], ["C", 0.0, 0.8333, 0.3618], ["C", 0.0, 0.3333, 0.3618], ["H", 0.1667, 0.6667, 0.3387], ["H", 0.3333, 0.0, 0.3387], ["H", 0.1667, 0.1667, 0.3387], ["H", 0.3333, 0.5, 0.3387], ["H", 0.5, 0.8333, 0.3387], ["H", 0.5, 0.3333, 0.3387], ["H", 0.6667, 0.6667, 0.3387], ["H", 0.8333, 0.0, 0.3387], ["H", 0.6667, 0.1667, 0.3387], ["H", 0.8333, 0.5, 0.3387], ["H", 0.0, 0.8333, 0.3387], ["H", 0.0, 0.3333, 0.3387], ["Si", 0.9911, 0.4947, 0.0015], ["Si", 0.1669, 0.8316, 0.9988], ["Si", 0.0001, 0.9999, 0.0072], ["Si", 0.1648, 0.3372, 0.9992], ["Si", 0.3328, 0.668, 0.9958], ["Si", 0.332, 0.1698, 0.9977], ["Si", 0.4992, 0.4995, 0.9987], ["Si", 0.6628, 0.826, 0.9977], ["Si", 0.5018, 0.0029, 0.9973], ["Si", 0.662, 0.3357, 0.0], ["Si", 0.8339, 0.6664, 0.0008], ["Si", 0.8348, 0.1664, 0.0019], ["C", 0.1634, 0.6644, 0.0126], ["C", 0.3325, 0.0014, 0.0122], ["C", 0.1664, 0.1697, 0.0134], ["C", 0.3325, 0.5018, 0.0125], ["C", 0.4997, 0.8341, 0.0122], ["C", 0.495, 0.3321, 0.0137], ["C", 0.6661, 0.6652, 0.0138], ["C", 0.8306, 0.996, 0.0141], ["C", 0.6671, 0.1683, 0.0133], ["C", 0.8293, 0.4996, 0.0151], ["C", 0.0023, 0.834, 0.0142], ["C", 0.9998, 0.333, 0.0149], ["Si", 0.1672, 0.6667, 0.0537], ["Si", 0.334, 0.0004, 0.0534], ["Si", 0.168, 0.1683, 0.0549], ["Si", 0.3335, 0.5013, 0.0535], ["Si", 0.4994, 0.833, 0.0532], ["Si", 0.499, 0.333, 0.0541], ["Si", 0.6655, 0.6658, 0.0541], ["Si", 0.8317, 0.9987, 0.0553], ["Si", 0.6661, 0.1668, 0.0541], ["Si", 0.832, 0.4995, 0.055], ["Si", 0.0007, 0.8328, 0.0553], ["Si", 0.0005, 0.3339, 0.055], ["C", 0.1667, 0.5, 0.0681], ["C", 0.3333, 0.8333, 0.0681], ["C", 0.1667, 1.0, 0.0681], ["C", 0.3333, 0.3333, 0.0681], ["C", 0.5, 0.6667, 0.0681], ["C", 0.5, 0.1667, 0.0681], ["C", 0.6667, 0.5, 0.0681], ["C", 0.8333, 0.8333, 0.0681], ["C", 0.6667, 1.0, 0.0681], ["C", 0.8333, 0.3333, 0.0681], ["C", 0.0, 0.6667, 0.0681], ["C", 0.0, 0.1667, 0.0681], ["Si", 0.1667, 0.5, 0.1091], ["Si", 0.3333, 0.8333, 0.1091], ["Si", 0.1667, 1.0, 0.1091], ["Si", 0.3333, 0.3333, 0.1091], ["Si", 0.5, 0.6667, 0.1091], ["Si", 0.5, 0.1667, 0.1091], ["Si", 0.6667, 0.5, 0.1091], ["Si", 0.8333, 0.8333, 0.1091], ["Si", 0.6667, 1.0, 0.1091], ["Si", 0.8333, 0.3333, 0.1091], ["Si", 0.0, 0.6667, 0.1091], ["Si", 0.0, 0.1667, 0.1091], ["C", 0.1667, 0.6667, 0.1228], ["C", 0.3333, 0.0, 0.1228], ["C", 0.1667, 0.1667, 0.1228], ["C", 0.3333, 0.5, 0.1228], ["C", 0.5, 0.8333, 0.1228], ["C", 0.5, 0.3333, 0.1228], ["C", 0.6667, 0.6667, 0.1228], ["C", 0.8333, 0.0, 0.1228], ["C", 0.6667, 0.1667, 0.1228], ["C", 0.8333, 0.5, 0.1228], ["C", 0.0, 0.8333, 0.1228], ["C", 0.0, 0.3333, 0.1228], ["Si", 0.1667, 0.6667, 0.1637], ["Si", 0.3333, 0.0, 0.1637], ["Si", 0.1667, 0.1667, 0.1637], ["Si", 0.3333, 0.5, 0.1637], ["Si", 0.5, 0.8333, 0.1637], ["Si", 0.5, 0.3333, 0.1637], ["Si", 0.6667, 0.6667, 0.1637], ["Si", 0.8333, 0.0, 0.1637], ["Si", 0.6667, 0.1667, 0.1637], ["Si", 0.8333, 0.5, 0.1637], ["Si", 0.0, 0.8333, 0.1637], ["Si", 0.0, 0.3333, 0.1637], ["C", 1.0, 0.5, 0.1772], ["C", 0.1667, 0.8333, 0.1772], ["C", 0.0, 0.0, 0.1772], ["C", 0.1667, 0.3333, 0.1772], ["C", 0.3333, 0.6667, 0.1772], ["C", 0.3333, 0.1667, 0.1772], ["C", 0.5, 0.5, 0.1772], ["C", 0.6667, 0.8333, 0.1772], ["C", 0.5, 1.0, 0.1772], ["C", 0.6667, 0.3333, 0.1772], ["C", 0.8333, 0.6667, 0.1772], ["C", 0.8333, 0.1667, 0.1772], ["Si", 1.0, 0.5, 0.2182], ["Si", 0.1667, 0.8333, 0.2182], ["Si", 0.0, 0.0, 0.2182], ["Si", 0.1667, 0.3333, 0.2182], ["Si", 0.3333, 0.6667, 0.2182], ["Si", 0.3333, 0.1667, 0.2182], ["Si", 0.5, 0.5, 0.2182], ["Si", 0.6667, 0.8333, 0.2182], ["Si", 0.5, 1.0, 0.2182], ["Si", 0.6667, 0.3333, 0.2182], ["Si", 0.8333, 0.6667, 0.2182], ["Si", 0.8333, 0.1667, 0.2182], ["C", 0.1667, 0.6667, 0.2319], ["C", 0.3333, 0.0, 0.2319], ["C", 0.1667, 0.1667, 0.2319], ["C", 0.3333, 0.5, 0.2319], ["C", 0.5, 0.8333, 0.2319], ["C", 0.5, 0.3333, 0.2319], ["C", 0.6667, 0.6667, 0.2319], ["C", 0.8333, 0.0, 0.2319], ["C", 0.6667, 0.1667, 0.2319], ["C", 0.8333, 0.5, 0.2319], ["C", 0.0, 0.8333, 0.2319], ["C", 0.0, 0.3333, 0.2319], ["H", 0.1667, 0.6667, 0.255], ["H", 0.3333, 0.0, 0.255], ["H", 0.1667, 0.1667, 0.255], ["H", 0.3333, 0.5, 0.255], ["H", 0.5, 0.8333, 0.255], ["H", 0.5, 0.3333, 0.255], ["H", 0.6667, 0.6667, 0.255], ["H", 0.8333, 0.0, 0.255], ["H", 0.6667, 0.1667, 0.255], ["H", 0.8333, 0.5, 0.255], ["H", 0.0, 0.8333, 0.255], ["H", 0.0, 0.3333, 0.255], ["O", 0.3089, 0.8653, 0.8347], ["Y", 0.8656, 0.9987, 0.9393], ["Y", 0.4762, 0.2573, 0.9106], ["O", 0.4908, 0.0031, 0.6289], ["Y", 0.9099, 0.4893, 0.8755], ["O", 0.3116, 0.0151, 0.9075], ["O", 0.5093, 0.4989, 0.964], ["Ga", 0.1813, 0.0828, 0.7644], ["O", 0.3331, 0.6667, 0.628], ["O", 0.8466, 0.6763, 0.6299], ["O", 0.6453, 0.8245, 0.689], ["O", 0.8049, 0.2776, 0.7723], ["Ga", 0.1067, 0.4781, 0.8159], ["O", 0.1637, 0.8307, 0.963], ["Y", 0.5744, 0.6923, 0.794], ["N", 0.7793, 0.6536, 0.7032], ["O", 0.5541, 0.8947, 0.8032], ["Ga", 0.7901, 0.447, 0.7645], ["Y", 0.3617, 0.7025, 0.8491], ["O", 0.9898, 0.4998, 0.6274], ["O", 0.7292, 0.0697, 0.9149], ["O", 0.8465, 0.1578, 0.9672], ["Ga", 0.284, 0.3776, 0.8083], ["Y", 0.7008, 0.1496, 0.8123], ["O", 0.4689, 0.2625, 0.8632], ["N", 0.5003, 0.0137, 0.9603], ["Y", 0.1546, 0.6573, 0.6565], ["Ga", 0.6145, 0.4912, 0.7177], ["O", 0.685, 0.3516, 0.6293], ["O", 0.5976, 0.7184, 0.7479], ["O", 0.4609, 0.932, 0.6992], ["Ga", 0.387, 0.3946, 0.8658], ["Y", 0.6286, 0.425, 0.8296], ["O", 0.5498, 0.8371, 0.8805], ["O", 0.1634, 0.9568, 0.7945], ["N", 0.1226, 0.8025, 0.6933], ["Y", 0.4355, 0.7155, 0.7143], ["O", 0.0778, 0.3056, 0.7959], ["O", 0.9829, 0.3806, 0.9095], ["O", 0.2996, 0.7501, 0.7487], ["O", 0.1736, 0.8319, 0.6276], ["Ga", 0.325, 0.9992, 0.9479], ["N", 0.6752, 0.8234, 0.9613], ["O", 0.9872, 0.0288, 0.7617], ["O", 0.1222, 0.4445, 0.7384], ["N", 0.8474, 0.096, 0.8503], ["O", 0.713, 0.415, 0.9091], ["Ga", 0.2678, 0.2706, 0.7003], ["Ga", 0.7079, 0.0188, 0.8773], ["N", 0.4513, 0.4254, 0.6953], ["Ga", 0.3341, 0.5042, 0.6486], ["N", 0.8387, 0.1819, 0.636], ["Ga", 0.9427, 0.6279, 0.7034], ["Y", 0.6286, 0.9934, 0.6599], ["Y", 0.9691, 0.7377, 0.8142], ["N", 0.9521, 0.4667, 0.6851], ["O", 0.154, 0.3289, 0.9642], ["Y", 0.7422, 0.7608, 0.8609], ["Y", 0.0769, 0.2821, 0.8792], ["O", 0.3221, 0.5734, 0.8065], ["Ga", 0.8338, 0.3474, 0.6534], ["Ga", 0.0975, 0.4208, 0.6969], ["N", 0.3292, 0.6735, 0.9595], ["Y", 0.6201, 0.1478, 0.7236], ["N", 0.0729, 0.2241, 0.695], ["Ga", 0.1196, 0.5983, 0.7552], ["Ga", 0.4498, 0.2533, 0.7684], ["O", 0.3265, 0.1521, 0.6294], ["Y", 0.6948, 0.5987, 0.9362], ["Y", 0.4992, 0.289, 0.6586], ["O", 0.8216, 0.8078, 0.9075], ["O", 0.6532, 0.2177, 0.679], ["Y", 0.5124, 0.8412, 0.9349], ["N", 0.1243, 0.5006, 0.8558], ["N", 0.0504, 0.9302, 0.8515], ["O", 0.0511, 0.6836, 0.9025], ["O", 0.4564, 0.41, 0.7918], ["N", 0.9934, 0.0097, 0.634], ["N", 0.1732, 0.3442, 0.6319], ["Y", 0.1491, 0.9732, 0.6569], ["O", 0.9643, 0.4693, 0.9668], ["O", 0.6586, 0.8422, 0.6295], ["Y", 0.7917, 0.8659, 0.7255], ["O", 0.7597, 0.3247, 0.841], ["O", 0.8273, 0.6151, 0.8518], ["N", 0.345, 0.3713, 0.9059], ["O", 0.3946, 0.0399, 0.7461], ["Y", 0.966, 0.2226, 0.7502], ["Y", 0.3588, 0.8972, 0.7866], ["N", 0.5012, 0.4996, 0.634], ["N", 0.6136, 0.3545, 0.7437], ["Y", 0.1239, 0.5936, 0.9359], ["O", 0.7733, 0.5525, 0.7937], ["O", 0.8009, 0.8204, 0.8136], ["N", 0.3161, 0.1655, 0.9604], ["O", 0.4904, 0.1591, 0.8016], ["O", 0.6608, 0.3464, 0.9652], ["O", 0.3084, 0.1168, 0.6915], ["O", 0.071, 0.1122, 0.9156], ["Ga", 0.2326, 0.2586, 0.9379], ["O", 0.8578, 0.6786, 0.9664], ["Y", 0.9865, 0.0525, 0.8203], ["Y", 0.7886, 0.285, 0.9384], ["Y", 0.0671, 0.8925, 0.8978], ["N", 0.2187, 0.2568, 0.8413], ["O", 0.0825, 0.6121, 0.7948], ["Y", 0.6916, 0.6889, 0.657], ["Y", 0.2929, 0.0634, 0.8402], ["Ga", 0.0165, 0.185, 0.6497], ["N", 0.5263, 0.5733, 0.8481], ["Ga", 0.2951, 0.937, 0.7115], ["N", 0.2772, 0.5681, 0.6824], ["O", 0.9498, 0.5887, 0.7439], ["O", 0.7646, 0.0621, 0.7303]]}, "structure_after_r2scan": {"lattice_angstrom": [[9.228, 5.328, 0.0], [-9.228, 5.328, 0.0], [0.0, 0.0, 46.158]], "sites_fractional": [["Si", 0.9997, 0.499, 0.5925], ["Si", 0.1684, 0.8323, 0.5926], ["Si", 0.9974, 0.0004, 0.5963], ["Si", 0.1695, 0.3361, 0.5943], ["Si", 0.3352, 0.667, 0.5928], ["Si", 0.3309, 0.1635, 0.5942], ["Si", 0.5014, 0.4986, 0.5961], ["Si", 0.6655, 0.8336, 0.5945], ["Si", 0.4988, 0.0007, 0.5945], ["Si", 0.6722, 0.3369, 0.594], ["Si", 0.8381, 0.6691, 0.5948], ["Si", 0.8347, 0.1675, 0.597], ["C", 0.1668, 0.665, 0.5793], ["C", 0.3332, 0.9995, 0.5796], ["C", 0.1651, 0.1647, 0.5805], ["C", 0.3356, 0.4996, 0.58], ["C", 0.4998, 0.8343, 0.58], ["C", 0.5005, 0.3313, 0.5813], ["C", 0.6672, 0.666, 0.5811], ["C", 0.8317, 0.0004, 0.5812], ["C", 0.6681, 0.1673, 0.5811], ["C", 0.8339, 0.5013, 0.5794], ["C", 0.0015, 0.8352, 0.5804], ["C", 0.998, 0.3305, 0.5801], ["Si", 0.1669, 0.6666, 0.5389], ["Si", 0.3337, 0.0004, 0.5392], ["Si", 0.1663, 0.1666, 0.5396], ["Si", 0.3344, 0.5, 0.5394], ["Si", 0.5004, 0.834, 0.5394], ["Si", 0.5004, 0.3334, 0.5399], ["Si", 0.6668, 0.6666, 0.54], ["Si", 0.8335, 0.0008, 0.54], ["Si", 0.6679, 0.1669, 0.5399], ["Si", 0.8336, 0.5007, 0.5391], ["Si", 0.0002, 0.8346, 0.5396], ["Si", 0.9997, 0.3322, 0.5394], ["C", 0.1667, 0.5, 0.5256], ["C", 0.3333, 0.8333, 0.5256], ["C", 0.1667, 1.0, 0.5256], ["C", 0.3333, 0.3333, 0.5256], ["C", 0.5, 0.6667, 0.5256], ["C", 0.5, 0.1667, 0.5256], ["C", 0.6667, 0.5, 0.5256], ["C", 0.8333, 0.8333, 0.5256], ["C", 0.6667, 1.0, 0.5256], ["C", 0.8333, 0.3333, 0.5256], ["C", 0.0, 0.6667, 0.5256], ["C", 0.0, 0.1667, 0.5256], ["Si", 0.1667, 0.5, 0.4846], ["Si", 0.3333, 0.8333, 0.4846], ["Si", 0.1667, 1.0, 0.4846], ["Si", 0.3333, 0.3333, 0.4846], ["Si", 0.5, 0.6667, 0.4846], ["Si", 0.5, 0.1667, 0.4846], ["Si", 0.6667, 0.5, 0.4846], ["Si", 0.8333, 0.8333, 0.4846], ["Si", 0.6667, 1.0, 0.4846], ["Si", 0.8333, 0.3333, 0.4846], ["Si", 0.0, 0.6667, 0.4846], ["Si", 0.0, 0.1667, 0.4846], ["C", 0.1667, 0.6667, 0.4709], ["C", 0.3333, 0.0, 0.4709], ["C", 0.1667, 0.1667, 0.4709], ["C", 0.3333, 0.5, 0.4709], ["C", 0.5, 0.8333, 0.4709], ["C", 0.5, 0.3333, 0.4709], ["C", 0.6667, 0.6667, 0.4709], ["C", 0.8333, 0.0, 0.4709], ["C", 0.6667, 0.1667, 0.4709], ["C", 0.8333, 0.5, 0.4709], ["C", 0.0, 0.8333, 0.4709], ["C", 0.0, 0.3333, 0.4709], ["Si", 0.1667, 0.6667, 0.43], ["Si", 0.3333, 0.0, 0.43], ["Si", 0.1667, 0.1667, 0.43], ["Si", 0.3333, 0.5, 0.43], ["Si", 0.5, 0.8333, 0.43], ["Si", 0.5, 0.3333, 0.43], ["Si", 0.6667, 0.6667, 0.43], ["Si", 0.8333, 0.0, 0.43], ["Si", 0.6667, 0.1667, 0.43], ["Si", 0.8333, 0.5, 0.43], ["Si", 0.0, 0.8333, 0.43], ["Si", 0.0, 0.3333, 0.43], ["C", 1.0, 0.5, 0.4165], ["C", 0.1667, 0.8333, 0.4165], ["C", 0.0, 0.0, 0.4165], ["C", 0.1667, 0.3333, 0.4165], ["C", 0.3333, 0.6667, 0.4165], ["C", 0.3333, 0.1667, 0.4165], ["C", 0.5, 0.5, 0.4165], ["C", 0.6667, 0.8333, 0.4165], ["C", 0.5, 1.0, 0.4165], ["C", 0.6667, 0.3333, 0.4165], ["C", 0.8333, 0.6667, 0.4165], ["C", 0.8333, 0.1667, 0.4165], ["Si", 1.0, 0.5, 0.3755], ["Si", 0.1667, 0.8333, 0.3755], ["Si", 0.0, 0.0, 0.3755], ["Si", 0.1667, 0.3333, 0.3755], ["Si", 0.3333, 0.6667, 0.3755], ["Si", 0.3333, 0.1667, 0.3755], ["Si", 0.5, 0.5, 0.3755], ["Si", 0.6667, 0.8333, 0.3755], ["Si", 0.5, 1.0, 0.3755], ["Si", 0.6667, 0.3333, 0.3755], ["Si", 0.8333, 0.6667, 0.3755], ["Si", 0.8333, 0.1667, 0.3755], ["C", 0.1667, 0.6667, 0.3618], ["C", 0.3333, 0.0, 0.3618], ["C", 0.1667, 0.1667, 0.3618], ["C", 0.3333, 0.5, 0.3618], ["C", 0.5, 0.8333, 0.3618], ["C", 0.5, 0.3333, 0.3618], ["C", 0.6667, 0.6667, 0.3618], ["C", 0.8333, 0.0, 0.3618], ["C", 0.6667, 0.1667, 0.3618], ["C", 0.8333, 0.5, 0.3618], ["C", 0.0, 0.8333, 0.3618], ["C", 0.0, 0.3333, 0.3618], ["H", 0.1667, 0.6667, 0.3387], ["H", 0.3333, 0.0, 0.3387], ["H", 0.1667, 0.1667, 0.3387], ["H", 0.3333, 0.5, 0.3387], ["H", 0.5, 0.8333, 0.3387], ["H", 0.5, 0.3333, 0.3387], ["H", 0.6667, 0.6667, 0.3387], ["H", 0.8333, 0.0, 0.3387], ["H", 0.6667, 0.1667, 0.3387], ["H", 0.8333, 0.5, 0.3387], ["H", 0.0, 0.8333, 0.3387], ["H", 0.0, 0.3333, 0.3387], ["Si", 0.9904, 0.494, 0.0004], ["Si", 0.165, 0.8319, 0.999], ["Si", 0.0007, 0.0003, 0.0091], ["Si", 0.1656, 0.3385, 0.9987], ["Si", 0.3316, 0.6686, 0.9969], ["Si", 0.3334, 0.1694, 0.9975], ["Si", 0.4998, 0.4996, 0.9984], ["Si", 0.6586, 0.8241, 0.9984], ["Si", 0.5028, 0.0038, 0.9972], ["Si", 0.6645, 0.3381, 0.9998], ["Si", 0.8342, 0.6696, 0.0011], ["Si", 0.8377, 0.1645, 0.0013], ["C", 0.1613, 0.664, 0.0123], ["C", 0.333, 0.0012, 0.0121], ["C", 0.1675, 0.1708, 0.0127], ["C", 0.3333, 0.5015, 0.0123], ["C", 0.498, 0.8347, 0.0126], ["C", 0.4962, 0.3321, 0.0134], ["C", 0.665, 0.6645, 0.0139], ["C", 0.8299, 0.9941, 0.0142], ["C", 0.6696, 0.1694, 0.0123], ["C", 0.8307, 0.5015, 0.0145], ["C", 0.0023, 0.8344, 0.0147], ["C", 0.0004, 0.3331, 0.0142], ["Si", 0.1665, 0.6663, 0.0537], ["Si", 0.3342, 0.0003, 0.0535], ["Si", 0.1681, 0.1686, 0.0551], ["Si", 0.3335, 0.5012, 0.0535], ["Si", 0.499, 0.833, 0.0535], ["Si", 0.4994, 0.3329, 0.054], ["Si", 0.6652, 0.6654, 0.0542], ["Si", 0.8316, 0.9982, 0.0556], ["Si", 0.6668, 0.1673, 0.0538], ["Si", 0.8322, 0.4998, 0.0547], ["Si", 0.0006, 0.8327, 0.0558], ["Si", 0.0006, 0.3342, 0.0546], ["C", 0.1667, 0.5, 0.0681], ["C", 0.3333, 0.8333, 0.0681], ["C", 0.1667, 1.0, 0.0681], ["C", 0.3333, 0.3333, 0.0681], ["C", 0.5, 0.6667, 0.0681], ["C", 0.5, 0.1667, 0.0681], ["C", 0.6667, 0.5, 0.0681], ["C", 0.8333, 0.8333, 0.0681], ["C", 0.6667, 1.0, 0.0681], ["C", 0.8333, 0.3333, 0.0681], ["C", 0.0, 0.6667, 0.0681], ["C", 0.0, 0.1667, 0.0681], ["Si", 0.1667, 0.5, 0.1091], ["Si", 0.3333, 0.8333, 0.1091], ["Si", 0.1667, 1.0, 0.1091], ["Si", 0.3333, 0.3333, 0.1091], ["Si", 0.5, 0.6667, 0.1091], ["Si", 0.5, 0.1667, 0.1091], ["Si", 0.6667, 0.5, 0.1091], ["Si", 0.8333, 0.8333, 0.1091], ["Si", 0.6667, 1.0, 0.1091], ["Si", 0.8333, 0.3333, 0.1091], ["Si", 0.0, 0.6667, 0.1091], ["Si", 0.0, 0.1667, 0.1091], ["C", 0.1667, 0.6667, 0.1228], ["C", 0.3333, 0.0, 0.1228], ["C", 0.1667, 0.1667, 0.1228], ["C", 0.3333, 0.5, 0.1228], ["C", 0.5, 0.8333, 0.1228], ["C", 0.5, 0.3333, 0.1228], ["C", 0.6667, 0.6667, 0.1228], ["C", 0.8333, 0.0, 0.1228], ["C", 0.6667, 0.1667, 0.1228], ["C", 0.8333, 0.5, 0.1228], ["C", 0.0, 0.8333, 0.1228], ["C", 0.0, 0.3333, 0.1228], ["Si", 0.1667, 0.6667, 0.1637], ["Si", 0.3333, 0.0, 0.1637], ["Si", 0.1667, 0.1667, 0.1637], ["Si", 0.3333, 0.5, 0.1637], ["Si", 0.5, 0.8333, 0.1637], ["Si", 0.5, 0.3333, 0.1637], ["Si", 0.6667, 0.6667, 0.1637], ["Si", 0.8333, 0.0, 0.1637], ["Si", 0.6667, 0.1667, 0.1637], ["Si", 0.8333, 0.5, 0.1637], ["Si", 0.0, 0.8333, 0.1637], ["Si", 0.0, 0.3333, 0.1637], ["C", 1.0, 0.5, 0.1772], ["C", 0.1667, 0.8333, 0.1772], ["C", 0.0, 0.0, 0.1772], ["C", 0.1667, 0.3333, 0.1772], ["C", 0.3333, 0.6667, 0.1772], ["C", 0.3333, 0.1667, 0.1772], ["C", 0.5, 0.5, 0.1772], ["C", 0.6667, 0.8333, 0.1772], ["C", 0.5, 1.0, 0.1772], ["C", 0.6667, 0.3333, 0.1772], ["C", 0.8333, 0.6667, 0.1772], ["C", 0.8333, 0.1667, 0.1772], ["Si", 1.0, 0.5, 0.2182], ["Si", 0.1667, 0.8333, 0.2182], ["Si", 0.0, 0.0, 0.2182], ["Si", 0.1667, 0.3333, 0.2182], ["Si", 0.3333, 0.6667, 0.2182], ["Si", 0.3333, 0.1667, 0.2182], ["Si", 0.5, 0.5, 0.2182], ["Si", 0.6667, 0.8333, 0.2182], ["Si", 0.5, 1.0, 0.2182], ["Si", 0.6667, 0.3333, 0.2182], ["Si", 0.8333, 0.6667, 0.2182], ["Si", 0.8333, 0.1667, 0.2182], ["C", 0.1667, 0.6667, 0.2319], ["C", 0.3333, 0.0, 0.2319], ["C", 0.1667, 0.1667, 0.2319], ["C", 0.3333, 0.5, 0.2319], ["C", 0.5, 0.8333, 0.2319], ["C", 0.5, 0.3333, 0.2319], ["C", 0.6667, 0.6667, 0.2319], ["C", 0.8333, 0.0, 0.2319], ["C", 0.6667, 0.1667, 0.2319], ["C", 0.8333, 0.5, 0.2319], ["C", 0.0, 0.8333, 0.2319], ["C", 0.0, 0.3333, 0.2319], ["H", 0.1667, 0.6667, 0.255], ["H", 0.3333, 0.0, 0.255], ["H", 0.1667, 0.1667, 0.255], ["H", 0.3333, 0.5, 0.255], ["H", 0.5, 0.8333, 0.255], ["H", 0.5, 0.3333, 0.255], ["H", 0.6667, 0.6667, 0.255], ["H", 0.8333, 0.0, 0.255], ["H", 0.6667, 0.1667, 0.255], ["H", 0.8333, 0.5, 0.255], ["H", 0.0, 0.8333, 0.255], ["H", 0.0, 0.3333, 0.255], ["O", 0.2903, 0.8291, 0.8339], ["Y", 0.8534, 0.9692, 0.9396], ["Y", 0.4641, 0.2373, 0.9101], ["O", 0.495, 0.0024, 0.6294], ["Y", 0.9077, 0.4551, 0.876], ["O", 0.3074, 0.9967, 0.9072], ["O", 0.5081, 0.4962, 0.9635], ["Ga", 0.1789, 0.0594, 0.7648], ["O", 0.331, 0.6591, 0.6281], ["O", 0.846, 0.6728, 0.6296], ["O", 0.642, 0.8062, 0.6894], ["O", 0.7986, 0.2484, 0.7712], ["Ga", 0.1026, 0.4424, 0.8167], ["O", 0.1582, 0.836, 0.9633], ["Y", 0.5711, 0.658, 0.7953], ["N", 0.776, 0.6323, 0.7026], ["O", 0.5404, 0.8546, 0.805], ["Ga", 0.7888, 0.4217, 0.7645], ["Y", 0.3588, 0.6762, 0.848], ["O", 0.9902, 0.4921, 0.6274], ["O", 0.7224, 0.0411, 0.9148], ["O", 0.8537, 0.1474, 0.9667], ["Ga", 0.2758, 0.3388, 0.807], ["Y", 0.7037, 0.1206, 0.8123], ["O", 0.4632, 0.2388, 0.8632], ["N", 0.5043, 0.0169, 0.9595], ["Y", 0.1533, 0.6482, 0.6571], ["Ga", 0.6095, 0.4762, 0.7192], ["O", 0.6852, 0.3456, 0.6297], ["O", 0.593, 0.6838, 0.7482], ["O", 0.4573, 0.9146, 0.6996], ["Ga", 0.3797, 0.373, 0.8642], ["Y", 0.6279, 0.3948, 0.8304], ["O", 0.5268, 0.8156, 0.8814], ["O", 0.1554, 0.9342, 0.7959], ["N", 0.1169, 0.7889, 0.6933], ["Y", 0.4343, 0.6983, 0.7155], ["O", 0.0646, 0.2669, 0.7959], ["O", 0.9648, 0.3334, 0.9091], ["O", 0.2955, 0.7286, 0.7496], ["O", 0.1728, 0.8251, 0.6278], ["Ga", 0.3227, 0.9928, 0.9487], ["N", 0.6586, 0.8174, 0.9621], ["O", 0.9844, 0.997, 0.7574], ["O", 0.1199, 0.4198, 0.7384], ["N", 0.8383, 0.0567, 0.8502], ["O", 0.7031, 0.383, 0.908], ["Ga", 0.2652, 0.2521, 0.7008], ["Ga", 0.6969, 0.9873, 0.877], ["N", 0.448, 0.4076, 0.6955], ["Ga", 0.3349, 0.4978, 0.6489], ["N", 0.838, 0.173, 0.6357], ["Ga", 0.941, 0.6102, 0.7044], ["Y", 0.6263, 0.9789, 0.6607], ["Y", 0.971, 0.7063, 0.8151], ["N", 0.9544, 0.454, 0.6848], ["O", 0.1602, 0.3375, 0.963], ["Y", 0.7504, 0.7342, 0.8614], ["Y", 0.0705, 0.2439, 0.8797], ["O", 0.3129, 0.5334, 0.8058], ["Ga", 0.8331, 0.3363, 0.6537], ["Ga", 0.0982, 0.4064, 0.697], ["N", 0.3226, 0.6709, 0.9602], ["Y", 0.6181, 0.1282, 0.7243], ["N", 0.0733, 0.2105, 0.6929], ["Ga", 0.1183, 0.572, 0.7565], ["Ga", 0.4535, 0.2271, 0.7693], ["O", 0.3221, 0.1483, 0.6297], ["Y", 0.6965, 0.5635, 0.9377], ["Y", 0.4989, 0.2722, 0.6595], ["O", 0.8148, 0.7745, 0.9082], ["O", 0.6541, 0.202, 0.6797], ["Y", 0.5045, 0.8349, 0.9343], ["N", 0.1223, 0.4665, 0.8565], ["N", 0.0419, 0.8962, 0.8549], ["O", 0.0502, 0.6442, 0.9046], ["O", 0.455, 0.3785, 0.7925], ["N", 0.9937, 0.0035, 0.6333], ["N", 0.1696, 0.3393, 0.6313], ["Y", 0.1439, 0.9619, 0.6571], ["O", 0.9621, 0.4635, 0.9655], ["O", 0.6583, 0.8331, 0.6297], ["Y", 0.7882, 0.8396, 0.7265], ["O", 0.7575, 0.2919, 0.8409], ["O", 0.8275, 0.583, 0.8521], ["N", 0.322, 0.344, 0.9038], ["O", 0.3848, 0.02, 0.7466], ["Y", 0.9643, 0.1956, 0.7497], ["Y", 0.3566, 0.8774, 0.7877], ["N", 0.4974, 0.4901, 0.6336], ["N", 0.6121, 0.3336, 0.7434], ["Y", 0.126, 0.5357, 0.9343], ["O", 0.7723, 0.5238, 0.7944], ["O", 0.8027, 0.7901, 0.8135], ["N", 0.3196, 0.1638, 0.9598], ["O", 0.4948, 0.1291, 0.8012], ["O", 0.6672, 0.3539, 0.9646], ["O", 0.309, 0.1003, 0.6911], ["O", 0.0648, 0.0841, 0.9181], ["Ga", 0.2233, 0.243, 0.9383], ["O", 0.8578, 0.6912, 0.9666], ["Y", 0.9861, 0.0191, 0.8214], ["Y", 0.7727, 0.2562, 0.9391], ["Y", 0.0592, 0.8522, 0.9021], ["N", 0.2136, 0.2226, 0.8406], ["O", 0.0732, 0.5736, 0.7956], ["Y", 0.6881, 0.6745, 0.6575], ["Y", 0.2816, 0.0285, 0.8443], ["Ga", 0.0152, 0.1762, 0.6499], ["N", 0.5269, 0.5507, 0.8474], ["Ga", 0.2908, 0.9208, 0.7115], ["N", 0.2771, 0.5576, 0.6827], ["O", 0.9499, 0.5655, 0.7443], ["O", 0.7612, 0.0384, 0.7296]]}, "definitions": "The barrier for holes is the channel's valence edge less the insulator's, and that for electrons is the insulator's conduction edge less the channel's. By our own rule, the glass's valence edge passes over one filled level for every 20 anions, which in oxides usually puts it 0.2 to 0.7 eV under the highest, and with nitrogen can put it further. Its conduction edge passes over up to as many empty levels that are spread over fewer than ten atoms.", "run_times": ["r²SCAN and HSE06 on the channel's crystal (8 atoms): 8 s on 16 vCPUs (Intel Xeon).", "melt, quench and vibrations of the glass with PET-MAD, 6 runs (115 atoms): 1,914 to 2,595 s each on 4 vCPUs (AMD EPYC).", "r²SCAN relaxation of the glass in the DFT code, 6 runs (115 atoms): 233 to 635 s each on 16 vCPUs (Intel Xeon).", "levels of the glass in the DFT code, once with HSE06 and twice with dielectric-dependent PBE0, 6 runs (115 atoms): 401 to 928 s each on 16 vCPUs (Intel Xeon).", "melt and quench of the insulator on the channel with PET-MAD, 10 runs (282 atoms): 1,161 to 1,772 s each on 16 vCPUs (AMD EPYC).", "r²SCAN relaxation of the stack in the DFT code, 10 runs (378 atoms): 266 to 667 s each on 16 vCPUs (Intel Xeon)."]}